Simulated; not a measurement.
{"formula": "KSrCrCl6", "space_group": "P-31c", "property": "magnetic ground state among collinear orders", "method": {"name": "r²SCAN+U+rVV10 (U = 1 eV on Cr)", "program": "dft", "known_error": "On oxides and halides with a U in our tests, it told rightly whether a magnet has a net moment or is an antiferromagnet in 158 of 184, missed measured ordered moments by 0.3 μB on average, and gave an order to 10 of 11 that really have none. Its competing phases and elements may have used any of our builds. Put on one zero, their energies agreed within 0.13 meV per atom in nine of ten, but about one magnetic run in fifty ended in another state."}, "notes": ["The moments are spins alone, and a site's is that within a sphere whose radius is about 0.4 of its atom's shortest bond.", "In our tests on five chlorides and bromides, the gap in r²SCAN with a U was up to 1.5 eV too narrow."], "caution": "Some of these results are doubtful; see the notes after them.", "structure": {"cell": {"a": 6.984, "c": 12.174}, "sites": [["K", "2b", 0, 0, 0], ["Sr", "2c", "1/3", "2/3", 0.25], ["Cr", "2d", "2/3", "1/3", 0.25], ["Cl", "12i", 0.0553, 0.395, 0.6361]], "relaxed_in": "r²SCAN+U+rVV10 (U = 1 eV on Cr)", "starting_structure": "a calculated one from the Alexandria database"}, "values": {"magnetic_order": "ferromagnetic", "kind_of_order_is_decided_in_this_method": false, "net_moment_μB_per_formula_unit": 3.0, "magnetisation_T": 0.14, "site_moments_μB": {"Cr": 2.75}, "list_of_orders": [{"order": "parallel spins", "energy_meV_per_magnetic_atom": 0}, {"order": "spins opposed in 2/3 of the Cr–Cr pairs at 6.98 Å and 1/3 at 7.30 Å", "energy_meV_per_magnetic_atom": 0.1}, {"order": "spins opposed in 2/3 of the Cr–Cr pairs at 6.98 Å and half at 7.30 Å", "energy_meV_per_magnetic_atom": 0.2}, {"order": "spins opposed in none of the Cr–Cr pairs at 6.98 Å and half at 7.30 Å", "energy_meV_per_magnetic_atom": 0.2}]}, "ground_state": {"method": "r²SCAN+U+rVV10", "program": "dft", "energy_above_hull_meV_per_atom": 56}, "notes_on_the_results": {"notes": ["By their coarse meshes of k-points, the list's energies can be several meV off.", "The lowest orders that were compared lie within 1 meV per magnetic atom of each other, so in this method the crystal would order only below about 10 K, if at all, unless other pairs of spins couple more strongly.", "The magnetic order is undecided, since the lowest states are too close to rank with confidence. One of them has opposed spins and no net moment, and the values are for another.", "This is the lowest state found from seven collinear starts. The list's distances and energies, per Cr, are from rougher runs with fewer k-points, on the structure relaxed from parallel spins. With the full k-points, and relaxed only where that promised a gain, the best other state lies 0.1 meV per Cr higher. In the rougher runs, an opposed order at +0.5 meV per Cr has a gap in r²SCAN+U+rVV10 that is 0.07 eV wider than parallel spins'. The list leaves out further states, from +0.3 up."]}}